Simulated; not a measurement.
{"material": "amorphous Ni₅₉Al₂₂Nb₁₂W₇", "family": "amorphous metals", "design": {"base": "Ni", "second": "Nb", "second_percent": 12, "third": "Al", "third_percent": 22, "fourth": "W", "fourth_percent": 7}, "nominal_atomic_percent": {"Al": 22.0, "Nb": 12.0, "Ni": 59.0, "W": 7.0}, "method": "One cell of this glass, which learned potentials quenched from the melt and DFT then relaxed. One cell's values scatter about the glass's. So fast a quench leaves more disorder than a real glass has, and the composition may really crystallise or unmix. VASP then calculated the cells in r²SCAN at one k-point, without spin. A cell counts as relaxed if no force is over 0.15 eV/Å. For the moduli, our DFT code relaxed the atoms of this cell further, to a tolerance of 0.01 eV/Å, in r²SCAN at one k-point, at VASP's volume and with spin treated as in VASP. No atom moved by more than 0.06 Å. Our DFT code then relaxed the atoms again under each of six strains, at ±1%. A cell gives no moduli if an atom then moves by over 0.15 Å. One k-point is coarse for a metal, so a finer mesh could move the moduli either way. The moduli are Voigt's averages, an upper bound. Neighbours are counted within the mean of their solid-angle shells, and their means are over the atoms. The mean bond length is over all those pairs. The check against measurements used each kind of bond's median instead, and not this mean. The formation energy is from the elements' crystals and molecules, whose runs had their own cutoff and k-meshes, with no correction.", "check_against_measurements": {"summary": "Against measurements on amorphous metals, this method's mean error, and its root-mean-square error in a change, were: density 3% high and 9% (31 cases); Young's modulus 9% low and 17% (58 cases, and 2 with no value). Over amorphous materials of all sorts, they were 1% high and 2% for 50 bond lengths, and 1% high and 13% for 53 coordination numbers. No formation energy or thermal conductivity was compared. Magnetisations were compared almost only for alloys rich in Fe, Co and Ni. The spins start parallel, so a dilute alloy can keep a moment here and really be no ferromagnet, as Co₄₅Y₅₅ did, with 0.12 T. Moduli for which DFT relaxed the atoms under strain, as here, weren't compared with measurements. In those that were, a learned potential proposed how the atoms shift, which relaxes them less fully, and so gives stiffer values. So this record's method is probably further below measured moduli, on average, than that comparison shows.", "properties": {"density": {"bar": "missed, with an error in a change of 9%, against a bar of 5.5% and 80% for predicting no change", "least_change_taken_as_resolved": "10%"}, "Young's modulus": {"bar": "unchecked", "least_change_taken_as_resolved": "22%"}}}, "atoms_in_the_cell": {"Al": 22, "Nb": 12, "Ni": 59, "W": 7}, "density_g_per_cm3": 8.599, "youngs_modulus_gpa": 124.814, "mean_coordination": 12.48, "mean_bond_length_angstrom": 2.642, "formation_energy_ev_per_atom": -0.242, "bulk_modulus_gpa": 197.524, "shear_modulus_gpa": 44.746, "failures": [], "structure_from_the_learned_potential": {"cubic_cell_side_angstrom": 10.765, "positions_angstrom": {"Al": [[9.236, 8.728, 6.369], [10.119, 5.725, 1.191], [1.351, 2.715, 6.401], [2.421, 2.108, 1.578], [4.981, 7.294, 8.721], [8.328, 5.615, 3.134], [3.362, 5.301, 8.483], [9.801, 9.827, 10.189], [7.909, 1.424, 5.415], [5.34, 3.329, 1.029], [10.401, 4.542, 5.433], [4.939, 9.881, 1.62], [6.838, 4.28, 9.48], [1.634, 7.525, 8.087], [5.909, 3.679, 5.648], [1.447, 4.444, 2.066], [5.238, 0.447, 8.351], [9.939, 6.57, 7.848], [7.216, 8.124, 4.605], [6.205, 0.029, 3.839], [4.44, 2.936, 9.19], [1.833, 9.289, 10.135]], "Nb": [[8.199, 3.335, 1.14], [4.245, 6.083, 1.777], [0.238, 3.05, 10.645], [1.043, 0.051, 3.259], [4.255, 9.913, 5.816], [8.21, 0.353, 8.093], [2.222, 0.232, 7.915], [8.276, 7.67, 0.56], [6.923, 10.125, 10.469], [0.396, 8.508, 1.711], [2.45, 7.899, 3.981], [9.137, 10.494, 2.014]], "Ni": [[4.331, 9.485, 10.034], [5.649, 7.73, 0.401], [2.941, 4.172, 0.144], [1.547, 2.781, 3.828], [8.51, 1.824, 3.114], [9.135, 5.287, 9.866], [0.03, 8.794, 4.34], [10.655, 1.982, 2.102], [0.567, 0.424, 0.479], [3.126, 8.376, 1.6], [5.677, 1.21, 5.971], [6.939, 9.907, 6.142], [0.729, 6.982, 5.782], [7.098, 6.613, 9.329], [8.745, 10.174, 4.427], [8.225, 3.753, 4.731], [6.134, 4.586, 3.055], [6.816, 1.101, 1.54], [4.963, 5.404, 10.201], [4.679, 1.034, 0.025], [3.56, 8.899, 7.882], [0.226, 6.367, 3.421], [4.922, 8.445, 3.705], [9.038, 7.913, 2.983], [6.271, 2.399, 3.683], [5.392, 7.748, 6.206], [5.629, 5.382, 7.374], [9.35, 2.545, 6.772], [4.541, 1.426, 2.383], [10.685, 7.536, 10.084], [2.171, 0.659, 5.357], [3.197, 6.812, 6.415], [2.058, 3.264, 8.599], [3.443, 10.372, 3.534], [1.684, 6.534, 1.192], [3.664, 3.824, 2.798], [2.757, 10.649, 1.136], [6.713, 1.912, 10.0], [10.475, 4.077, 8.127], [7.557, 7.19, 7.033], [8.711, 2.927, 9.111], [10.032, 4.006, 2.972], [8.961, 1.212, 0.008], [1.441, 5.188, 7.102], [10.281, 2.031, 4.597], [0.031, 9.335, 8.118], [2.434, 1.406, 10.002], [6.936, 5.782, 5.171], [3.074, 7.128, 10.152], [6.715, 2.619, 7.663], [6.475, 6.951, 2.645], [9.209, 6.599, 5.247], [3.716, 1.916, 7.086], [7.035, 9.195, 2.266], [3.631, 4.201, 6.351], [6.297, 9.09, 8.262], [6.971, 5.477, 0.832], [8.537, 8.448, 8.822], [1.697, 9.153, 6.153]], "W": [[8.134, 4.709, 7.169], [2.184, 5.118, 4.622], [3.853, 2.182, 4.577], [4.619, 5.956, 4.534], [1.028, 5.411, 9.75], [10.703, 1.381, 8.59], [10.561, 0.228, 6.185]]}}, "structure_relaxed_by_dft": {"cubic_cell_side_angstrom": 10.764, "positions_angstrom": {"Al": [[9.214, 8.729, 6.349], [10.116, 5.728, 1.229], [1.372, 2.71, 6.375], [2.407, 2.137, 1.435], [5.104, 7.313, 8.77], [8.334, 5.604, 3.15], [3.359, 5.377, 8.475], [9.786, 9.836, 10.156], [7.903, 1.438, 5.462], [5.353, 3.316, 1.06], [10.409, 4.54, 5.404], [4.959, 9.922, 1.624], [6.892, 4.256, 9.547], [1.59, 7.498, 8.076], [5.919, 3.671, 5.672], [1.477, 4.481, 2.065], [5.189, 0.52, 8.431], [9.85, 6.556, 7.89], [7.232, 8.098, 4.606], [6.188, 0.058, 3.867], [4.461, 3.043, 9.189], [1.846, 9.229, 10.165]], "Nb": [[8.237, 3.314, 1.201], [4.222, 6.055, 1.775], [0.196, 3.121, 10.586], [1.066, 0.097, 3.208], [4.261, 9.89, 5.854], [8.184, 0.382, 8.096], [2.192, 0.089, 7.911], [8.302, 7.704, 0.594], [6.943, 10.091, 10.452], [0.41, 8.56, 1.715], [2.452, 7.87, 3.957], [9.174, 10.507, 1.953]], "Ni": [[4.315, 9.5, 10.023], [5.645, 7.761, 0.444], [2.948, 4.233, 0.138], [1.543, 2.763, 3.747], [8.467, 1.74, 3.17], [9.152, 5.222, 9.939], [0.039, 8.79, 4.337], [10.626, 1.967, 2.046], [0.615, 0.483, 0.341], [3.203, 8.366, 1.607], [5.655, 1.209, 6.021], [6.965, 9.903, 6.087], [0.695, 6.958, 5.772], [7.176, 6.578, 9.382], [8.759, 10.181, 4.378], [8.222, 3.759, 4.711], [6.135, 4.607, 3.063], [6.771, 1.037, 1.579], [4.99, 5.386, 10.189], [4.67, 1.067, 0.066], [3.551, 8.779, 7.903], [0.259, 6.383, 3.406], [4.949, 8.432, 3.742], [9.054, 7.91, 2.989], [6.188, 2.427, 3.687], [5.408, 7.685, 6.216], [5.673, 5.313, 7.507], [9.49, 2.575, 6.687], [4.451, 1.428, 2.428], [10.648, 7.563, 10.075], [2.178, 0.629, 5.358], [3.17, 6.856, 6.362], [2.046, 3.335, 8.586], [3.445, 10.302, 3.53], [1.684, 6.586, 1.154], [3.668, 3.791, 2.782], [2.741, 10.625, 1.139], [6.729, 1.898, 10.047], [10.468, 4.099, 8.143], [7.554, 7.146, 7.055], [8.684, 2.872, 8.988], [10.077, 4.001, 2.978], [9.0, 1.239, 10.711], [1.435, 5.2, 7.1], [10.297, 1.983, 4.536], [10.75, 9.281, 8.097], [2.543, 1.451, 9.854], [6.917, 5.779, 5.199], [3.135, 7.152, 10.133], [6.558, 2.677, 7.736], [6.475, 6.96, 2.645], [9.211, 6.607, 5.236], [3.663, 1.882, 7.175], [7.058, 9.215, 2.311], [3.651, 4.18, 6.403], [6.198, 9.199, 8.159], [6.974, 5.472, 0.864], [8.457, 8.484, 8.79], [1.678, 9.102, 6.143]], "W": [[8.108, 4.639, 7.126], [2.192, 5.097, 4.636], [3.812, 2.237, 4.676], [4.593, 5.874, 4.521], [1.003, 5.453, 9.768], [10.718, 1.382, 8.555], [10.541, 0.24, 6.2]]}}, "run_times": ["melt and quench on the learned potential PET-MAD-S 1.6, 6 runs (100 atoms): 4,103 to 4,353 s each on 4 vCPUs (Intel Xeon).", "tight r²SCAN relaxation in our DFT code, 6 runs (100 atoms): 33 to 76 s each on 16 vCPUs (AMD EPYC, Intel Xeon).", "r²SCAN relaxations in our DFT code at a strain of each sign, 29 runs (100 atoms): 49 to 146 s each on 16 vCPUs (AMD EPYC, Intel Xeon)."]}